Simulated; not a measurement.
{"formula": "PmO(OH)", "space_group": "P2_1/m", "property": "Bader charges", "method": {"name": "r²SCAN, with Bader's analysis of the density", "program": "our DFT code", "known_error": "In our tests on ten compounds of lanthanides with 4f in the core, our DFT code's charge on the lanthanide was 0.03 to 0.08 e higher than VASP's, and no other element's differed by more."}, "notes": ["Sites are numbered by element in the order of the structure's list, and are given only where an element's atoms differ by 0.05 e or more.", "A Bader charge is not an oxidation state: in a salt it's usually smaller, and in an alloy it also counts how the atoms share the space.", "Our own script averages the atoms' charges, and gives any maximum of the density on a bond between two like atoms of a non-metal or metalloid to those atoms.", "The remaining notes are on the crystal's structure and ground state.", "Pm is calculated as trivalent, with its 4f electrons held in the core, so their moment and levels are left out. Its PAW file is pslibrary's, regenerated with an added f projector that was set by agreement with VASP.", "The gap in r²SCAN is usually too narrow, but the 4f levels that are left out, above all Pr's and Tb's, can really lie inside a wide gap, and make the real one narrower still."], "values": {"mean_charges_e": {"Pm": 2.2, "O": -1.37, "H": 0.55}, "charges_of_unlike_sites_e": {"O1": -1.41, "O2": -1.33}, "mean_basin_volumes_Å3": {"Pm": 16.1, "O": 15.1, "H": 2.8}}, "structure": {"cell": {"a": 4.4, "b": 3.796, "c": 6.206, "beta": 108.57}, "sites": [["Pm", "2e", 0.1667, 0.25, 0.3091], ["O", "2e", 0.7367, 0.25, 0.4554], ["O", "2e", 0.7462, 0.25, 0.9388], ["H", "2e", 0.5227, 0.25, 0.9267]], "relaxed_in": "r²SCAN", "starting_structure": "a calculated one from the Alexandria database"}, "ground_state": {"method": "r²SCAN", "program": "our DFT code", "energy_above_hull_meV_per_atom": 0, "magnetic_order_without_4f_moments": "none"}, "run_times": {"this_property": ["Our DFT code, r²SCAN single point with Bader charges (8 atoms, 350 k-points): 14 s on 4 vCPUs (Intel Xeon)."]}}